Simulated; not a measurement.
{"formula": "Cs2MgH4", "space_group": "Pnma", "property": "orbital make-up of the electronic states", "method": {"name": "r²SCAN, with Löwdin's projections of the states", "program": "our DFT code", "known_error": "In our tests on 61 crystals, our DFT code and VASP agreed within 0.05 eV on a centre and 1 point on a share nine times in ten, but another choice of orbitals often changes a share by 10 to 60% of itself, and typically moves a centre by 0.1 eV, or by 0.3 for an early metal's d and 0.7 for a metal's p."}, "notes": ["Our DFT code projects the states on free atoms' orbitals, made orthogonal by Löwdin's method, and our own script averages over energy, so counts and shares are approximate.", "A shell's centre is the mean energy of the middle 80% of its filled states, over all its element's atoms, and its marks are the means around their 10% and 90% points. Its count includes its share of the bonds, so a formally empty shell has one too.", "Energies are from the valence-band top, and states are counted down to −12 eV, or −17 for Cs 5p. A shell may have gaps between its marks, so its centre is a mean and needn't be a level. Weight in a distant band can pull a mark far out, and the centre too.", "The shares of the highest filled and the lowest empty state are means over any states that are degenerate with them. Those within 0.3 eV can differ, since a flatter band nearby can outweigh that state.", "The empty d shell of Cs isn't projected on, so the other atoms' shares take in part of that weight.", "These states are calculated without spin–orbit coupling, which would split Cs 5p.", "The remaining notes are on the crystal's structure and ground state.", "The gap in r²SCAN is typically 20 to 30% too narrow, by our tests."], "caution": "Some of these results are doubtful; see the notes after them.", "structure": {"cell": {"a": 8.62, "b": 6.563, "c": 11.546}, "sites": [["Cs", "4c", 0.0139, 0.25, 0.1944], ["Cs", "4c", 0.3417, 0.25, 0.9078], ["Mg", "4c", 0.2666, 0.25, 0.5808], ["H", "4c", 0.1929, 0.25, 0.43], ["H", "4c", 0.4804, 0.25, 0.5902], ["H", "8d", 0.1873, 0.02, 0.6509]], "relaxed_in": "r²SCAN", "starting_structure": "a measured one, of the deuterated compound, from the Crystallography Open Database"}, "values": {"filled_shells": {"Cs 5p": {"electrons_per_atom": 6.0, "centre_eV": -7.39, "lower_mark_eV": -7.7, "upper_mark_eV": -7.1}, "H 1s": {"electrons_per_atom": 1.6, "centre_eV": -0.58, "lower_mark_eV": -2.2, "upper_mark_eV": -0.1}}, "shares_within_0.3_eV_of_the_valence_band_top_percent": {"H 1s": 92, "the rest": 8}, "shares_within_0.3_eV_of_the_conduction_band_bottom_percent": {"H 1s": 4, "the rest": 96}, "shares_of_the_highest_filled_state_percent": {"H 1s": 94, "the rest": 6}, "shares_of_the_lowest_empty_state_percent": {"H 1s": 2, "the rest": 98}}, "ground_state": {"method": "r²SCAN", "program": "our DFT code", "energy_above_hull_meV_per_atom": 6, "magnetic_order": "none"}, "notes_on_the_results": {"notes": ["The highest energy at which Cs 5p holds most of the states is −6.93 eV, and the next band begins 4.15 eV above that.", "The rest of the states lies in shells that aren't named, such as most elements' outer s, or in no orbital, as between the atoms. At the conduction-band bottom it is so large that the named shells are a poor description. Most metals' empty p shells aren't projected on, so their neighbours' counts and shares take in part of that weight."]}, "run_times": {"this_property": ["Our DFT code, r²SCAN single point with density of states (28 atoms, 36 k-points, 315-point k-mesh for the density of states): 34 s on 16 vCPUs (AMD EPYC)."]}}